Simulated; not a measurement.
{"material": "R-3m Bi₃Se₄(0001) on P4₂/mnm RuO₂(110)", "family": "joints between two conductors", "design": {"substrate": "RuO2", "film": "Bi3Se4", "fit": 1}, "method": "One abrupt interface between two stoichiometric slabs in vacuum, at 0 K, with the film strained to the substrate. Indices are on the axes of each space group's standard setting. Each crystal was relaxed beforehand in r²SCAN+rVV10 in VASP. The learned potential PET-MAD ranked its faces and endings, and with D3 chose the arrangement, and but for magnetic metals and some other magnets set the film's thinning and inner displacements and each slab's far face, which DFT holds as they are. r²SCAN+rVV10 in our DFT code (PAW, 480 eV, dipole correction) relaxed up to 6 Å on each side of the interface, and the same atoms of each slab alone, for up to three pairs of endings. The values are those of the pair with the highest work of separation less the cost of its two cuts, which is the potential's less what the bare slabs gain in DFT.", "check_against_measurements": {"summary": "The works were compared with published values for 30 pairs. The 6 pairs of solid elements, whose values rest on estimated surface energies, were 0.27 J/m² off (root mean square), but the 24 of a metal on a carbide, nitride or boride, mostly measured as liquid drops and then raised by 28% (the median by which the solid metals' calculated surface energies exceed their liquids' measured surface tensions), were 1.3 J/m² too high on average, and their differences hardly beat predicting none (1.15 against 1.26 J/m²). The work functions of 41 faces, nearly all of elements, were 0.31 eV off, and 0.11 eV too low on average. Works between other compounds, and the distance, are unchecked. About a fifth of the library was added after this comparison: most of its magnets, ordered alloys and semimetals, every crystal of over 24 atoms, and those with Pr, Nd or a noble gas.", "properties": {"work of separation": {"bar": "missed, with an error in a change of 1.18 J/m², against a bar of 0.45 and 1.44 for predicting no change", "least_change_taken_as_resolved": "1.45 J/m²"}, "contact potential": {"bar": "missed, with an error in a change of 0.41 eV, against a bar of 0.30 and 0.82 for predicting no change", "least_change_taken_as_resolved": "0.45 eV"}}}, "warnings": ["Nothing tests how far the two crystals would react in time, or whether this interface could be grown. Other faces, endings or oxygen contents can give very different values."], "caution": "Some of these results are doubtful; see the notes after them.", "substrate": {"formula": "RuO2", "space_group": "P4_2/mnm", "lattice_lengths_A": [4.469, 4.469, 3.11], "face": "(110)", "cells_in_the_ending": 1, "outer_planes_before_relaxing": "O, Ru₂O₂ at 1.2 Å, O at 2.5 Å", "on_the_relaxed_bare_face": "each element's outermost atom lies at a depth of 0.0 Å for O and 1.1 Å for Ru", "bare_work_function_eV": 5.47}, "film": {"formula": "Bi3Se4", "space_group": "R-3m", "lattice_lengths_A": [4.327, 4.327, 37.874], "face": "(0001)", "cells_in_the_ending": 1, "outer_planes_before_relaxing": "Se, Bi at 1.4 Å", "on_the_relaxed_bare_face": "each element's outermost atom lies at a depth of 0.0 Å for Se and 1.4 Å for Bi", "note": "The lattice lengths are the unstrained crystal's, and the bare levels the strained film's.", "bare_work_function_eV": 4.8}, "fit": "6 cells of Bi₃Se₄(0001) on 5 of RuO₂(110), with [1-210] along [1-1-2], in 98.3 Å² and 162 atoms; the film is strained by +2.6% and −1.6% in the plane and −0.7% along its normal", "values": {"work_of_separation_J_per_m2": 0.86, "shortest_distance_across_A": 2.08, "contact_potential_eV": -0.68}, "standard_errors": {}, "definitions": {"work_of_separation_J_per_m2": "The energy to part the interface into two relaxed slabs, with the film still strained.", "shortest_distance_across_A": "The shortest distance between an atom of the substrate and one of the film.", "contact_potential_eV": "The film's work function less the substrate's, on the bare faces that join."}, "search": ["the learned potential PET-MAD, with D3's dispersion, relaxed 32 placings, and has a work of separation of 0.87 J/m² for this one", "RuO₂ ends, before relaxing and in one cell of its face, in O, Ru₂O₂ at 1.2 Å, O at 2.5 Å", "Bi₃Se₄ ends, before relaxing and in one cell of its face, in Se, Bi at 1.4 Å"], "other_endings": [], "bonding": "shortest distance across 2.08 Å (Bi–O, the film's atom first); contacts within 1.17 times their covalent radii and 0.7 Å of both atoms' shortest: Bi–O 2.0 per nm² at 2.08–2.10 Å, Se–Ru 4.1 per nm² at 2.75–2.79 Å", "structure": {"cell_A": [[-6.22, 6.32, 0.0], [-9.331, -6.32, 0.0], [0.0, 0.0, 38.4]], "symbols": "O Ru Ru O O O O Ru Ru O O O O Ru Ru O O O O Ru Ru O O O O Ru Ru O O O O Ru Ru O O O O Ru Ru O O O O Ru Ru O O O O Ru Ru O O O O Ru Ru O O O O Ru Ru O O O O Ru Ru O O O O Ru Ru O O O O Ru Ru O O O O Ru Ru O O O O Ru Ru O O O O Ru Ru O O O O Ru Ru O O O O Ru Ru O O O O Ru Ru O O O Se Bi Se Bi Se Bi Se Se Bi Se Bi Se Bi Se Se Bi Se Bi Se Bi Se Se Bi Se Bi Se Bi Se Se Bi Se Bi Se Bi Se Se Bi Se Bi Se Bi Se", "substrate_atoms": 120, "positions_from_the_learned_potential_A": [[-12.45, 0.0, 7.26], [-6.22, -3.16, 8.53], [-10.89, 0.0, 8.36], [-10.88, 1.96, 8.39], [-4.66, -1.96, 8.39], [-12.44, 0.0, 9.64], [-6.22, -3.16, 10.4], [-12.44, 0.0, 11.58], [-4.67, -3.16, 11.61], [-4.66, -1.22, 11.6], [-10.88, 1.22, 11.6], [-6.22, -3.16, 12.83], [-12.44, 0.0, 13.53], [-6.22, -3.16, 14.77], [-10.89, -0.0, 14.78], [-10.89, 1.94, 14.76], [-4.67, -1.94, 14.75], [-12.44, -0.0, 16.02], [-6.22, -3.18, 16.69], [-12.42, -0.0, 17.95], [-4.68, -3.16, 17.97], [-4.7, -1.2, 17.93], [-10.87, 1.2, 17.99], [-6.23, -3.15, 19.13], [-9.34, 0.0, 7.26], [-9.33, 3.16, 8.53], [-7.78, 0.0, 8.36], [-7.77, 1.96, 8.39], [-7.77, 4.36, 8.39], [-9.33, 0.0, 9.64], [-9.33, 3.16, 10.4], [-9.33, 0.0, 11.58], [-7.78, 3.16, 11.61], [-7.77, 5.1, 11.6], [-7.77, 1.22, 11.6], [-9.33, 3.16, 12.83], [-9.33, 0.0, 13.53], [-9.34, 3.16, 14.76], [-7.79, -0.0, 14.75], [-7.78, 1.94, 14.76], [-7.78, 4.38, 14.76], [-9.34, -0.01, 15.99], [-9.36, 3.18, 16.69], [-9.29, 0.0, 17.91], [-7.83, 3.17, 17.9], [-7.82, 5.11, 17.99], [-7.75, 1.23, 17.82], [-9.33, 3.14, 19.07], [-6.22, 0.0, 7.26], [-6.22, 3.16, 8.53], [-4.67, 0.0, 8.36], [-4.66, 1.96, 8.39], [-4.66, 4.36, 8.39], [-6.22, 0.0, 9.64], [-6.22, 3.16, 10.4], [-6.22, 0.0, 11.58], [-4.67, 3.16, 11.61], [-13.99, -1.22, 11.6], [-4.66, 1.22, 11.6], [-6.22, 3.16, 12.83], [-6.22, 0.0, 13.53], [-6.22, 3.17, 14.77], [-4.65, 0.0, 14.75], [-4.66, 1.94, 14.77], [-4.66, 4.38, 14.77], [-6.22, -0.01, 15.92], [-6.23, 3.2, 16.69], [-6.21, 0.02, 17.77], [-4.67, 3.18, 17.88], [-14.0, -1.23, 17.98], [-4.69, 1.25, 17.83], [-6.24, 3.02, 19.16], [-3.11, 0.0, 7.26], [-12.44, -3.16, 8.53], [-1.56, 0.0, 8.36], [-10.88, -4.36, 8.39], [-10.88, -1.96, 8.39], [-3.11, 0.0, 9.64], [-3.11, 3.16, 10.4], [-3.11, 0.0, 11.58], [-10.89, -3.16, 11.61], [-10.88, -1.22, 11.6], [-1.55, 1.22, 11.6], [-12.44, -3.16, 12.83], [-3.11, 0.0, 13.53], [-12.44, -3.15, 14.77], [-1.55, 0.0, 14.78], [-10.89, -4.38, 14.77], [-10.88, -1.94, 14.76], [-3.1, -0.01, 16.0], [-12.42, -3.13, 16.7], [-3.14, 0.03, 17.93], [-10.83, -3.15, 17.94], [-10.85, -1.2, 17.97], [-1.56, 1.22, 18.0], [-12.44, -3.12, 19.18], [-9.34, -6.31, 7.26], [-9.33, -3.16, 8.53], [-14.0, 0.0, 8.36], [-7.77, -4.36, 8.39], [-7.77, -1.96, 8.39], [-9.33, -6.32, 9.64], [-9.33, -3.16, 10.4], [-9.33, -6.32, 11.58], [-7.78, -3.16, 11.61], [-7.77, -1.22, 11.6], [-7.77, -5.1, 11.6], [-9.33, -3.16, 12.83], [0.0, 0.0, 13.53], [-9.33, -3.16, 14.77], [-14.0, 0.0, 14.78], [-7.77, -4.38, 14.76], [-7.78, -1.94, 14.75], [-9.33, -6.31, 16.02], [-9.31, -3.18, 16.69], [-6.24, 6.3, 17.95], [-7.75, -3.17, 17.98], [-7.73, -1.2, 17.9], [-7.78, -5.13, 18.03], [-9.3, -3.06, 19.05], [-7.48, 0.62, 31.14], [-8.18, 3.06, 29.76], [-5.79, 2.31, 27.79], [-6.5, 4.73, 26.17], [-8.25, 2.89, 24.66], [-6.27, 3.19, 21.23], [-6.59, 5.89, 20.64], [-11.63, -0.43, 31.14], [-12.33, 2.01, 29.76], [-9.93, 1.26, 27.79], [-4.42, -2.64, 26.17], [-12.39, 1.92, 24.7], [-10.3, 0.95, 22.27], [-4.67, -2.82, 21.46], [-6.45, 4.83, 31.14], [-10.26, -5.37, 29.76], [-14.08, 0.21, 27.79], [-8.57, -3.7, 26.17], [-1.0, 0.82, 24.67], [-14.16, 0.43, 22.53], [-8.83, -3.55, 21.68], [-4.37, -2.54, 31.14], [-5.07, -0.1, 29.76], [-2.68, -0.85, 27.79], [-3.39, 1.57, 26.17], [-5.03, -0.22, 24.59], [-2.83, -1.05, 22.4], [-4.01, 0.39, 20.48], [-8.52, -3.59, 31.14], [-9.22, -1.15, 29.76], [-6.82, -1.9, 27.79], [-7.53, 0.52, 26.17], [-9.25, -1.23, 24.67], [-7.16, -1.63, 22.28], [-8.38, 0.25, 20.52], [-3.34, 1.67, 31.14], [-13.37, -2.21, 29.76], [-10.97, -2.95, 27.79], [-11.68, -0.54, 26.17], [-4.09, 4.0, 24.66], [-3.17, 2.95, 21.25], [-12.2, -0.23, 20.68]], "relaxed_positions_A": [[-12.45, 0.0, 7.26], [-6.22, -3.16, 8.53], [-10.89, 0.0, 8.36], [-10.88, 1.96, 8.39], [-4.66, -1.96, 8.39], [-12.44, 0.0, 9.64], [-6.22, -3.16, 10.4], [-12.44, 0.0, 11.58], [-4.67, -3.16, 11.61], [-4.66, -1.22, 11.6], [-10.88, 1.22, 11.6], [-6.22, -3.16, 12.83], [-12.44, 0.0, 13.53], [-6.23, -3.16, 14.74], [-10.89, -0.0, 14.77], [-10.89, 1.93, 14.76], [-4.67, -1.93, 14.75], [-12.44, -0.01, 16.02], [-6.23, -3.18, 16.64], [-12.42, 0.0, 17.94], [-4.76, -3.16, 17.98], [-4.71, -1.19, 17.93], [-10.87, 1.22, 17.98], [-6.27, -3.12, 19.31], [-9.34, 0.0, 7.26], [-9.33, 3.16, 8.53], [-7.78, 0.0, 8.36], [-7.77, 1.96, 8.39], [-7.77, 4.36, 8.39], [-9.33, 0.0, 9.64], [-9.33, 3.16, 10.4], [-9.33, 0.0, 11.58], [-7.78, 3.16, 11.61], [-7.77, 5.1, 11.6], [-7.77, 1.22, 11.6], [-9.33, 3.16, 12.83], [-9.33, 0.0, 13.53], [-9.35, 3.16, 14.77], [-7.79, 0.0, 14.75], [-7.78, 1.94, 14.78], [-7.78, 4.38, 14.77], [-9.34, -0.01, 15.99], [-9.4, 3.19, 16.7], [-9.3, 0.02, 17.9], [-7.86, 3.19, 17.9], [-7.82, 5.12, 17.96], [-7.77, 1.26, 17.8], [-9.37, 3.14, 19.04], [-6.22, 0.0, 7.26], [-6.22, 3.16, 8.53], [-4.67, 0.0, 8.36], [-4.66, 1.96, 8.39], [-4.66, 4.36, 8.39], [-6.22, 0.0, 9.64], [-6.22, 3.16, 10.4], [-6.22, 0.0, 11.58], [-4.67, 3.16, 11.61], [-13.99, -1.22, 11.6], [-4.66, 1.22, 11.6], [-6.22, 3.16, 12.83], [-6.22, 0.0, 13.53], [-6.22, 3.16, 14.77], [-4.65, 0.0, 14.75], [-4.66, 1.94, 14.77], [-4.67, 4.39, 14.76], [-6.22, 0.0, 15.92], [-6.23, 3.21, 16.69], [-6.22, 0.04, 17.77], [-4.66, 3.19, 17.89], [-14.0, -1.22, 17.98], [-4.68, 1.28, 17.82], [-6.25, 3.06, 19.12], [-3.11, 0.0, 7.26], [-12.44, -3.16, 8.53], [-1.56, 0.0, 8.36], [-10.88, -4.36, 8.39], [-10.88, -1.96, 8.39], [-3.11, 0.0, 9.64], [-3.11, 3.16, 10.4], [-3.11, 0.0, 11.58], [-10.89, -3.16, 11.61], [-10.88, -1.22, 11.6], [-1.55, 1.22, 11.6], [-12.44, -3.16, 12.83], [-3.11, 0.0, 13.53], [-12.44, -3.16, 14.77], [-1.55, -0.0, 14.78], [-10.88, -4.39, 14.78], [-10.88, -1.94, 14.77], [-3.1, -0.0, 16.0], [-12.41, -3.12, 16.7], [-3.14, 0.03, 17.91], [-10.8, -3.14, 17.92], [-10.84, -1.21, 17.96], [-1.56, 1.24, 17.97], [-12.41, -3.11, 19.14], [-9.34, -6.31, 7.26], [-9.33, -3.16, 8.53], [-14.0, 0.0, 8.36], [-7.77, -4.36, 8.39], [-7.77, -1.96, 8.39], [-9.33, -6.32, 9.64], [-9.33, -3.16, 10.4], [-9.33, -6.32, 11.58], [-7.78, -3.16, 11.61], [-7.77, -1.22, 11.6], [-7.77, -5.1, 11.6], [-9.33, -3.16, 12.83], [0.0, 0.0, 13.53], [-9.32, -3.16, 14.77], [-14.0, -0.01, 14.78], [-7.78, -4.39, 14.75], [-7.78, -1.93, 14.75], [-9.33, -6.31, 16.02], [-9.29, -3.17, 16.69], [-6.23, 6.32, 17.94], [-7.66, -3.16, 18.0], [-7.72, -1.19, 17.9], [-7.75, -5.11, 18.02], [-9.25, -3.09, 19.0], [-7.49, 0.64, 31.09], [-8.19, 3.08, 29.71], [-5.8, 2.34, 27.74], [-6.5, 4.75, 26.12], [-8.23, 2.93, 24.58], [-6.25, 3.18, 21.2], [-6.65, 5.86, 20.65], [-11.64, -0.41, 31.09], [-12.34, 2.03, 29.71], [-9.94, 1.28, 27.74], [-4.43, -2.62, 26.12], [-12.38, 1.94, 24.62], [-10.26, 0.97, 22.29], [-4.55, -2.8, 21.44], [-6.46, 4.86, 31.09], [-10.26, -5.34, 29.71], [-14.09, 0.23, 27.74], [-8.58, -3.67, 26.12], [-0.99, 0.86, 24.62], [-14.2, 0.46, 22.49], [-8.89, -3.51, 21.64], [-4.38, -2.52, 31.09], [-5.08, -0.08, 29.71], [-2.69, -0.82, 27.74], [-3.39, 1.59, 26.12], [-5.0, -0.18, 24.49], [-2.9, -0.96, 22.52], [-4.02, 0.45, 20.51], [-8.53, -3.57, 31.09], [-9.23, -1.13, 29.71], [-6.83, -1.88, 27.74], [-7.54, 0.54, 26.12], [-9.2, -1.19, 24.58], [-7.12, -1.65, 22.17], [-8.37, 0.26, 20.49], [-3.35, 1.7, 31.09], [-13.37, -2.18, 29.71], [-10.98, -2.93, 27.74], [-11.69, -0.51, 26.12], [-4.08, 4.06, 24.57], [-3.15, 3.04, 21.24], [-12.2, -0.18, 20.67]], "largest_force_eV_per_A": 0.142}, "notes_on_the_results": {"warnings": ["The joined cell has rearranged, moving an atom of Bi in Bi₃Se₄ by 2.0 Å, and another search could end elsewhere.", "The crystals have begun to react or mix, and the values include that. These atoms have lost at least half of their shortest bonds to their own crystal, and are bonded to the other: 1 Bi of Bi₃Se₄ (from Se to O)."]}, "run_times": ["structure search with the learned potential PET-MAD and D3 (162 atoms): 292 s on 16 vCPUs (Intel Xeon).", "r²SCAN+rVV10 relaxation of a slab in our DFT code, 3 runs (42 to 162 atoms): 71 to 1,351 s each on 16 vCPUs (AMD EPYC, Intel Xeon).", "r²SCAN+rVV10 single point of a slab in our DFT code (162 atoms): 231 s on 60 vCPUs (AMD EPYC).", "r²SCAN+rVV10 single point of a slab in our DFT code, 2 runs (42 to 120 atoms): 42 to 129 s each on 16 vCPUs (AMD EPYC)."]}